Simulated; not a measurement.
{"formula": "Zr2CrZn16", "space_group": "R3m", "property": "orbital make-up of the electronic states", "method": {"name": "r²SCAN, with Löwdin's projections of the states", "program": "our DFT code", "known_error": "In our tests on 61 crystals, our DFT code and VASP agreed within 0.05 eV on a centre and 1 point on a share nine times in ten, but another choice of orbitals often changes a share by 10 to 60% of itself, and typically moves a centre by 0.1 eV, or by 0.3 for an early metal's d and 0.7 for a metal's p."}, "notes": ["Our DFT code projects the states on free atoms' orbitals, made orthogonal by Löwdin's method, and our own script averages over energy, so counts and shares are approximate.", "A shell's centre is the mean energy of the middle 80% of its filled states, over all its element's atoms, and its marks are the means around their 10% and 90% points. Its count includes its share of the bonds, so a formally empty shell has one too.", "In our tests against measurement (in arXiv:1505.05245 and arXiv:2007.11150), r²SCAN put the d states of Zn and Cd 1.6 to 3.2 eV too high.", "Energies are from the Fermi level, and states are counted down to −17 eV. A shell may have gaps between its marks, so its centre is a mean and needn't be a level. Weight in a distant band can pull a mark far out, and the centre too.", "Densities of states are of both spins, and are converged to about 5%, except beside narrow peaks and in dips. Those at the Fermi level are averaged over about 0.1 eV, so beside a steep edge they take in its tail.", "The remaining notes are on the crystal's structure and ground state.", "r²SCAN puts the magnetic metals Cr, Fe and Co too low in energy beside many of their compounds, so one that has been made can seem unstable, most of all where that element is among its competing phases.", "r²SCAN can give a metal moments that are too large, or that the real one lacks, and can choose the wrong order."], "caution": "Some of these results are doubtful; see the notes after them.", "values": {"filled_shells": {"Zr 4d": {"electrons_per_atom": 3.8, "centre_eV": -1.86, "lower_mark_eV": -5.8, "upper_mark_eV": -0.4}, "Cr 3d": {"electrons_per_atom": 5.2, "centre_eV": -2.03, "lower_mark_eV": -4.5, "upper_mark_eV": -0.8}, "Zn 3d": {"electrons_per_atom": 10.0, "centre_eV": -7.89, "lower_mark_eV": -8.7, "upper_mark_eV": -7.3}}, "states_at_the_fermi_level_per_eV_per_atom": 0.24, "mean_states_per_eV_per_atom_in_ranges_from_the_fermi_level": {"−1.5 to 0 eV": 0.37, "−0.3 to 0 eV": 0.27, "0 to 0.3 eV": 0.23, "0 to 1.5 eV": 0.33}, "shares_at_the_fermi_level_percent": {"Zr 4d": 40, "Cr 3d": 9, "Zn 3d": 2, "the rest": 48}, "states_at_the_fermi_level_per_eV_per_atom_of_its_element": {"Zr 4d": 0.91, "Cr 3d": 0.42, "Zn 3d": 0.006}}, "structure": {"cell": {"a": 8.735, "c": 12.789}, "sites": [["Zr", "3a", 0, 0, 0], ["Zr", "3a", 0, 0, 0.3251], ["Cr", "3a", 0, 0, 0.5642], ["Zn", "3a", 0, 0, 0.7714], ["Zn", "9b", 0.1642, 0.8358, 0.1417], ["Zn", "9b", 0.167, 0.833, 0.4929], ["Zn", "9b", 0.1755, 0.8245, 0.8423], ["Zn", "18c", 0.0353, 0.3685, 0.3257]], "relaxed_in": "r²SCAN", "starting_structure": "a calculated one from the Alexandria database"}, "ground_state": {"method": "r²SCAN", "program": "our DFT code", "energy_above_hull_meV_per_atom": 38, "magnetic_order": "ferromagnetic"}, "notes_on_the_results": {"notes": ["Within 1.5 eV of the Fermi level the density of states, per eV and atom and averaged over about 0.1 eV, is highest (0.53) at the upper end of that range. Within 1.5 eV of the Fermi level it is lowest (0.22) at +0.10 eV.", "The rest of the states lies in shells that aren't named, such as most elements' outer s, or in no orbital, as between the atoms. At the Fermi level it is so large that the named shells are a poor description. Most metals' empty p shells aren't projected on, so their neighbours' counts and shares take in part of that weight."]}, "run_times": {"this_property": ["Our DFT code, r²SCAN single point with density of states (19 atoms, 6×6×6 k-mesh, 10×10×10 k-mesh for the density of states, spin-polarised): 4.7 min on 16 vCPUs (Intel Xeon)."]}}